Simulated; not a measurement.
{"formula": "KCoAu3(CN)6", "space_group": "P312", "property": "electronic permittivity and Born charges", "method": {"name": "HSE06 perturbation theory, with the ions held, on the structure from r²SCAN, in its magnetic order", "program": "dft", "known_error": "In our tests of HSE06 on 15 magnetic insulators, beside four in which it gave no value or didn't finish, the electronic permittivity was typically 6% from the measured one, and no crystal's mean error was much over 10%, except in two compounds of Eu, whose values were 20 and 51% too high."}, "notes": ["The indices and the reflectance, at normal incidence, hold well below the gap and above the vibrations, and the polarisability is by Clausius and Mossotti's relation. A single permittivity is a mean over directions, and the single index and the reflectance follow from the mean electronic permittivity. The principal indices are listed lowest first, and the birefringence is their spread.", "Tensors have x along a and y in the plane of a and b, and a Born tensor is that of the atom at its site's listed position, with a row for each direction of the field.", "The structure's stability wasn't tested in HSE06.", "The values leave out spin–orbit coupling.", "The remaining notes are on the crystal's structure and ground state.", "r²SCAN can choose the wrong magnetic order, or give one to a crystal that really has none.", "r²SCAN puts the magnetic metals Cr, Fe and Co too low in energy beside many of their compounds, so this crystal's energy above the hull may be too high."], "caution": "Some of these results are doubtful; see the notes after them.", "values": {"electronic_permittivity": 3.34, "refractive_index": 1.83, "principal_refractive_indices": [1.828, 1.829, 1.829], "birefringence": 0.001, "reflectance_below_the_gap": 0.086, "electronic_polarisability_Å3_per_formula_unit": 32.6, "electronic_permittivity_tensor": [[3.34, 0, 0], [0, 3.34, 0], [0, 0, 3.34]], "born_charges_e": [{"site": "K", "mean": 1.25, "tensor": [[1.15, 0, 0], [0, 1.15, 0], [0, 0, 1.45]]}, {"site": "Co", "mean": 2.36, "tensor": [[2.05, 0, 0], [0, 2.05, 0], [0, 0, 2.97]]}, {"site": "Au", "mean": 0.23, "tensor": [[0.55, -0.2, -0.31], [-0.2, 0.32, -0.54], [-0.15, -0.26, -0.17]]}, {"site": "C", "mean": 0.14, "tensor": [[-0.28, -0.15, 0.24], [-0.19, 0.07, -0.58], [0.21, -0.39, 0.63]]}, {"site": "N", "mean": -0.86, "tensor": [[-0.56, -0.2, -0.36], [-0.17, -0.73, -0.37], [-0.32, -0.37, -1.28]]}]}, "structure": {"cell": {"a": 6.822, "c": 7.734}, "sites": [["K", "1a", 0, 0, 0], ["Co", "1c", "1/3", "2/3", 0], ["Au", "3k", 0.8288, 0.1712, 0.5], ["C", "6l", 0.3401, 0.0128, 0.7147], ["N", "6l", 0.0855, 0.4203, 0.8388]], "relaxed_in": "r²SCAN", "starting_structure": "a measured one from the Crystallography Open Database"}, "ground_state": {"method": "r²SCAN", "program": "dft", "energy_above_hull_meV_per_atom": 235, "magnetic_order": "ferromagnetic", "kind_of_order_is_decided_in_this_method": false}, "notes_on_the_results": {"notes": ["The DFT code puts the error of ε∞ from its k-points at 0.062, or 1.9% of its mean, which is within the 5% that we allow.", "Where the gap without exact exchange is narrow or closed, as it is here, HSE06's electronic permittivity can be far off.", "The remaining notes are on the crystal's structure and ground state.", "The magnetic order is undecided, since the lowest states are too close to rank with confidence.", "Without a U, the gap in r²SCAN of a compound with moments on an open d shell can be several times too narrow."]}, "run_times": {"this_property": ["HSE06 single point (17 atoms, 3×3×3 k-mesh, spin-polarised): 72 s on 16 vCPUs (Intel Xeon).", "HSE06 DFPT permittivity and Born charges with their ground state (17 atoms, 3×3×3 k-mesh, 4×4×4 k-mesh for the field's response in a reduced basis, 2×2×2 k-mesh for the exact exchange in that response, spin-polarised): 66 min on 32 vCPUs (Intel Xeon).", "Together these used 36 vCPU-hours."]}}